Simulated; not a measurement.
{"material": "perovskite SrZrO₃ with 1 Zn for Zr and 1 O vacancy in 8 formula units, in the lowest arrangement found, stress-free", "wanted": "its permittivity, soft modes and gap, as a capacitor's dielectric", "series": ["perovskite SrMO₃ with 1 Zn for M and 1 O vacancy in 8 formula units, in the lowest arrangement found, stress-free: M changes", "perovskite SrZrO₃ with 1 M for Zr and 1 O vacancy in 8 formula units, in the lowest arrangement found, stress-free: M changes", "perovskite AZrO₃ with 1 Zn for Zr and 1 O vacancy in 8 formula units, in the lowest arrangement found, stress-free: A changes", "perovskite SrZrO₃ with 1 Zn for Zr in 8 formula units, made neutral, in the lowest arrangement found, stress-free: what makes it neutral changes"], "method": "Plane-wave PAW DFT in VASP 6.6.1 (a patched build, r10), at 0 K and without spin, in a neutral periodic cell, Sr₈Zr₇ZnO₂₃. It has a cutoff of 600 eV, mostly the GW potentials, a correction for Pulay stress, and 8 k-points, moved a quarter of a step off Γ. The learned potential PET-MAD relaxed all 3 distinct arrangements of the added and missing atoms. It then searched for distortions from 40 shaken starts, and PBEsol relaxed its lowest 3 minima and went on from the lowest. Each functional relaxed the atoms and the lattice itself, and went on downhill wherever a vibration at Γ was unstable, alone or with a strain, whose stiffness was taken from the learned potential. So only distortions with this cell's period were tried. Force constants are by central differences: along all 114 directions in PBEsol, and along the soft and polar ones (22 in r²SCAN+rVV10 and 23 in the LDA) in the others, with PBEsol's between the rest. Optical permittivities and Born charges are by perturbation theory, which VASP doesn't have for meta-GGAs. So each permittivity that is labelled r²SCAN+rVV10 has that functional's structure and forces, but PBEsol's optical part and Born charges on that structure. For fields of 1 MV/cm, the atoms are relaxed at fixed strain under the field's forces on their zero-field Born charges, with the symmetry that the field leaves. Gaps are on a finer mesh through Γ. A hybrid's is for the r²SCAN+rVV10 structure, as PBEsol's gap there plus the hybrid's change from it on a coarse mesh. The dielectric-dependent hybrid is PBE0 with its share of exact exchange set to 1 over PBEsol's mean optical permittivity there. In r²SCAN+rVV10 the force on an atom of Zn has a numerical ripple as it crosses the real-space grid. That was measured by sliding the whole crystal rigidly, at one k-point, and taken off the force constants, though some of it remains in the structure and in the values in a field. ", "definitions": "Permittivities are relative and at fixed strain, for one domain with classical ions at 0 K, and have no part from moving walls, hopping defects or carriers. a, b and c are the conventional axes of the ideal perovskite structure, as this cell deforms them. Where it shears them, values along a, b and c are along the three perpendicular directions that lie nearest to them. A mean is a third of the trace. A numerical range is for every force constant being 0.1 eV/Å² stiffer or softer, and a permittivity is given as over a value where a direction that carries a dipole is too flat to resolve. The permittivity between two fields is the change in electric displacement over the change in field, each applied to the relaxed cell. An axis's soft mode is the lowest transverse vibration that gives at least a tenth of the ions' permittivity along it, or else the one that gives most. Where several give about a tenth, a slight change in the forces can change which that is. A negative frequency is an imaginary one. A polar distortion is one that allows a polarisation which the ions on their ideal sites wouldn't, and may be only a dopant's off-centring. Shifts are from the nearest ideal sites, less the anions' mean shift. Their polarisation has no part from the electrons, and includes that of the atoms that move around a dopant or vacancy, which isn't ferroelectricity. Space groups hold within 0.012 Å, and coordinations are Hoppe's effective ones. A cell's framework is the bonds of the cations on Zr's sites, up to 1.3 times each one's mean length. The cell counts as its phase while it keeps most of the ideal framework's bonds, gains few others, and keeps roughly its shape, so it may be tilted, distorted, or rebuilt around a dopant.", "known_errors": ["Against measurements, where the first method is judged by marks that were set beforehand. In these checks alone, a cell with any polar distortion counts as having a 1/ε of 0, since none of the measured crystals is ferroelectric.", "1/ε of zirconates, hafnates, scandates and like perovskites at room temperature, in r²SCAN+rVV10, PBEsol and the LDA: 22 values are off by a mean 10%, 13% and 11%, or with signs −2.5%, −8% and −2.3% (mark 20%). That passes.", "1/ε between undoped oxides or their axes, in r²SCAN+rVV10, PBEsol and the LDA: 20 changes are off by 23%, 24% and 26% of their mean size (mark 50%); the sign is right in 20, 20 and 20 of 20 (mark 80%). That passes. Scored again afterwards, with each polar cell's own permittivity: 20 changes are off by 24%, 26% and 26% of their mean size; the sign is right in 20, 19 and 20 of 20.", "1/ε with doping or alloying, in rutile, perovskites and MgO, where Al in rutile has only a sign, in r²SCAN+rVV10, PBEsol and the LDA: 7 changes are off by 132%, 122% and 136% of their mean size (mark 50%); the sign is right in 8, 5 and 7 of 10 (mark 80%). That misses. Scored again afterwards, with each polar cell's own permittivity: 7 changes are off by 62%, 72% and 63% of their mean size; the sign is right in 8, 6 and 7 of 10.", "The permittivity in a field has no check against measurements for such oxides.", "Undoped oxides' soft modes at room temperature, in r²SCAN+rVV10, PBEsol and the LDA: 11 values are off by a mean 17%, 27% and 15%, or with signs −14%, −27% and −9% (mark 15%). That misses.", "Undoped oxides' lattice constants at room temperature, in r²SCAN+rVV10, PBEsol and the LDA: 12 values are off by a mean 0.2%, 0.3% and 1.2%, or with signs −0.2%, −0.3% and −1.2% (mark 0.5%). That passes.", "Undoped oxides' optical permittivity, which for the first method is PBEsol's on its structure, in r²SCAN+rVV10, PBEsol and the LDA: 7 values are off by a mean 15%, 16% and 15%, or with signs 15%, 16% and 15% (mark 10%). That misses.", "Undoped oxides' gaps, mostly optical ones, in HSE06, the dielectric-dependent hybrid, r²SCAN+rVV10, PBEsol and the LDA: 18 values are off by a mean 8%, 6%, 29%, 42% and 40%, or with signs −2.6%, 3.0%, −29%, −42% and −40% (mark 10%); 11 changes are off by 38%, 20%, 38%, 48% and 43% of their mean size (mark 50%); the sign is right in 10, 11, 10, 9 and 10 of 11 (mark 80%). That passes.", "A ferroelectric cell's permittivity is that of one frozen domain. So a dopant or strain that makes it more polar can lower it here, and yet raise it at room temperature, by bringing the Curie point nearer. No such permittivity has a check against measurements.", "A finer k-mesh moved a soft mode's force constant by up to 0.1 eV/Å² in rutile, anatase and SrTiO₃, which is about 3% of a permittivity of 100, and 30% of one of 1,000. Equivalent axes can differ by as much. Four cases were repeated whole on finer meshes, which moved their gaps by under 1%.", "In the first 63 repeats in Quantum ESPRESSO, with other potentials, PBEsol's 1/ε differed by a median 3%. Soft crystals differed more: KTaO₃'s permittivity was about 330 here and 2,500 there, and BaO's 109 and 75.", "A doped cell is one arrangement, and not an average over them. So the arrangement, and the cell's shape, can decide the sign of a change, and of a trend with the share.", "The learned potential slightly favours polar forms. Of the first 135 cells that were searched again from another seed, two ended lower, by 1 and 4 meV per formula unit. "], "doubts": ["Some of these results are doubtful; see the notes after them."], "static_permittivity_along_a_b_c": {"r²SCAN+rVV10": [27.7, 31.5, 28.5], "PBEsol": [29.7, 34.8, 30.4], "LDA": [26.8, 30.7, 26.9]}, "mean_static_permittivity": {"r²SCAN+rVV10": 29.3, "PBEsol": 31.6, "LDA": 28.1}, "principal_static_permittivities": {"r²SCAN+rVV10": [25.4, 29.3, 33.1], "PBEsol": [27.5, 31.6, 35.8], "LDA": [24.5, 27.7, 32.1]}, "optical_permittivity_along_a_b_c": {"PBEsol on the r²SCAN+rVV10 structure": [4.61, 4.54, 4.59], "PBEsol": [4.6, 4.54, 4.59], "LDA": [4.6, 4.54, 4.59]}, "along b (the most polarisable axis in PBEsol)": {"static_permittivity's_numerical_range": {"r²SCAN+rVV10": [30.5, 32.6], "PBEsol": [33.6, 36.3], "LDA": [29.7, 31.8]}, "permittivity_between_fields_of_±1_MV_per_cm": {"r²SCAN+rVV10": 31.5, "PBEsol": 34.8, "LDA": 31.0}, "polarisation_gained_in_each_field_uC_per_cm2": {"r²SCAN+rVV10": [2.69, 2.71], "PBEsol": [2.99, 3.0], "LDA": [2.63, 2.67]}, "energy_stored_in_each_field_J_per_cm3": {"r²SCAN+rVV10": [1.33, 1.36], "PBEsol": [1.49, 1.49], "LDA": [1.31, 1.34]}}, "soft_mode_along_a_b_c_per_cm": {"r²SCAN+rVV10": [229, 126, 216], "PBEsol": [207, 124, 207], "LDA": [215, 215, 219]}, "its_share_of_the_ions'_permittivity": {"r²SCAN+rVV10": [0.14, 0.1, 0.18], "PBEsol": [0.13, 0.06, 0.23], "LDA": [0.1, 0.05, 0.21]}, "the_cell's_lowest_and_highest_optical_vibration_per_cm": {"PBEsol": [59, 790]}, "gap_eV": {"r²SCAN+rVV10": 2.67, "PBEsol": 2.37, "LDA": 2.33, "HSE06": 3.84, "dielectric-dependent hybrid": 4.29}, "dielectric-dependent_hybrid's_share_of_exact_exchange": 0.218, "space_group": {"r²SCAN+rVV10": "P1, with a polar distortion", "PBEsol": "P1, with a polar distortion", "LDA": "P1, with a polar distortion"}, "a_b_c_A": {"r²SCAN+rVV10": [4.093, 4.083, 4.087], "PBEsol": [4.082, 4.076, 4.077], "LDA": [4.047, 4.039, 4.041]}, "angles_deg": {"r²SCAN+rVV10": [89.9, 90.3, 90.0], "PBEsol": [89.8, 90.4, 90.1], "LDA": [89.8, 90.4, 90.1]}, "volume_per_formula_unit_A3": {"r²SCAN+rVV10": 68.3, "PBEsol": 67.84, "LDA": 66.03}, "mean_polar_shift_of_Zr_along_a_b_c_A": {"r²SCAN+rVV10": [0.005, 0.039, 0.013], "PBEsol": [0.006, 0.04, 0.014], "LDA": [0.006, 0.038, 0.014]}, "polarisation_of_the_ions'_shifts_by_formal_charges_uC_per_cm2": {"r²SCAN+rVV10": 4.8, "PBEsol": 4.9, "LDA": 4.8}, "mean_angle_at_the_anions_that_join_octahedra_deg": {"r²SCAN+rVV10": 156.4, "PBEsol": 155.6, "LDA": 154.8}, "what_explains_them_in_r²SCAN+rVV10": {"by_element": {"Sr": {"mean_bond_A": 2.667, "shortest_bond_A": 2.488, "coordination": 7.5, "largest_shift_A": 0.25, "mean_PBEsol_born_charge_along_a_b_c_e": [2.5, 2.53, 2.45]}, "Zr": {"mean_bond_A": 2.084, "shortest_bond_A": 1.898, "coordination": 5.8, "largest_shift_A": 0.18, "mean_PBEsol_born_charge_along_a_b_c_e": [5.71, 5.51, 5.73]}, "Zn": {"mean_bond_A": 2.057, "shortest_bond_A": 2.009, "coordination": 5.0, "largest_shift_A": 0.09, "mean_PBEsol_born_charge_along_a_b_c_e": [2.85, 1.54, 2.83]}, "O": {"largest_shift_A": 0.51, "mean_PBEsol_born_charge_along_a_b_c_e": [-2.73, -2.62, -2.72]}}, "framework's_bonds": {"ideal": 46, "lost": 0, "new": 0}, "cations_on_the_sites_beside_each_anion_vacancy": ["Zn Zr"], "valence_edge": {"over_the_mean_potential_at_the_oxygen_cores_eV": 122.57, "elements'_shares": {"O": 0.75, "Zn": 0.21}}, "conduction_edge": {"over_the_mean_potential_at_the_oxygen_cores_eV": 125.23, "elements'_shares": {"O": 0.37, "Sr": 0.26, "Zr": 0.21, "Zn": 0.17}}}, "changes": {"from": "perovskite SrZrO₃, stress-free", "1000 over the mean static permittivity": {"r²SCAN+rVV10": 5.1, "PBEsol": 4.8, "LDA": 5.1, "methods_agree_on_the_sign": "yes"}, "the permittivity between fields of ±1 MV/cm along the most polarisable axis": {"r²SCAN+rVV10": -4.4, "PBEsol": -4.6, "LDA": -4.1, "methods_agree_on_the_sign": "yes"}, "the gap, in eV": {"r²SCAN+rVV10": -1.63, "PBEsol": -1.39, "LDA": -1.47, "HSE06": -1.51, "dielectric-dependent hybrid": -1.48, "methods_agree_on_the_sign": "yes"}}, "r²SCAN+rVV10_structure": {"cell_A": [[8.186, -0.003, -0.02], [-0.003, 8.166, 0.008], [-0.02, 0.008, 8.174]], "fractional_positions": {"Sr": "0.9803 0.9933 0.0133; 0.9949 0.9892 0.5200; 0.0183 0.5194 0.9875; 0.0102 0.5111 0.4808; 0.4927 0.9957 0.0225; 0.4877 0.9918 0.5082; 0.5019 0.5139 0.9845; 0.5169 0.5083 0.4979", "Zr": "0.2511 0.2483 0.2514; 0.2455 0.2692 0.7450; 0.2512 0.7533 0.2525; 0.7519 0.2528 0.2518; 0.7530 0.2462 0.7515; 0.7500 0.7504 0.2523; 0.7508 0.7527 0.7516", "Zn": "0.2480 0.7380 0.7466", "O": "0.2885 0.2702 0.9952; 0.0028 0.3000 0.2191; 0.2162 0.0019 0.2065; 0.2250 0.1941 0.5047; 0.0073 0.1955 0.7809; 0.2781 0.7262 0.0002; 0.9999 0.7079 0.2259; 0.2865 0.4989 0.2928; 0.2286 0.7951 0.5017; 0.0012 0.7879 0.7793; 0.2088 0.4970 0.7166; 0.7239 0.2012 0.0010; 0.5020 0.2050 0.2812; 0.7982 0.0009 0.2848; 0.7834 0.2998 0.5022; 0.4968 0.2595 0.7182; 0.7292 0.0003 0.6967; 0.7247 0.7941 0.0029; 0.5023 0.7955 0.2763; 0.6980 0.5014 0.2183; 0.7756 0.7041 0.5008; 0.4988 0.7328 0.7268; 0.7698 0.4974 0.8004"}}, "notes_on_the_results": {"doubts": ["In PBEsol the cell is polar, so its permittivity may be a frozen ferroelectric's, and far from that at room temperature."]}, "run_times": ["a search with the learned potential PET-MAD (39 atoms): 450 s on 16 vCPUs (AMD EPYC).", "PBEsol relaxation in VASP, 4 runs (39 atoms): 329 to 486 s each on 32 vCPUs (AMD EPYC, Intel Xeon).", "PBEsol forces on displaced atoms in VASP, 13 runs (39 atoms): 1,128 to 2,815 s each on 32 vCPUs (AMD EPYC, Intel Xeon).", "r²SCAN+rVV10 relaxation in VASP (39 atoms): 1,403 s on 32 vCPUs (AMD EPYC).", "PBEsol permittivity and Born charges by perturbation theory in VASP, 2 runs (39 atoms): 1,486 to 1,909 s each on 32 vCPUs (AMD EPYC, Intel Xeon).", "r²SCAN+rVV10 forces on displaced atoms in VASP, 9 runs (39 atoms): 742 to 2,359 s each on 32 vCPUs (AMD EPYC, Intel Xeon).", "r²SCAN+rVV10 forces on a crystal that slides across the grid in VASP, 2 runs (39 atoms): 858 to 1,720 s each on 16 vCPUs (Intel Xeon).", "r²SCAN+rVV10 relaxation under constant forces in VASP, 2 runs (39 atoms): 969 to 1,256 s each on 32 vCPUs (AMD EPYC).", "r²SCAN+rVV10 levels on a fine mesh in VASP (39 atoms): 826 s on 32 vCPUs (AMD EPYC).", "PBEsol relaxation under constant forces in VASP, 2 runs (39 atoms): 399 to 405 s each on 32 vCPUs (AMD EPYC).", "PBEsol levels on a fine mesh in VASP, 2 runs (39 atoms): 754 to 910 s each on 32 vCPUs (AMD EPYC).", "LDA relaxation in VASP (39 atoms): 427 s on 32 vCPUs (AMD EPYC).", "LDA forces on displaced atoms in VASP, 5 runs (39 atoms): 237 to 2,067 s each on 32 vCPUs (AMD EPYC).", "LDA permittivity and Born charges by perturbation theory in VASP (39 atoms): 3,482 s on 32 vCPUs (Intel Xeon).", "LDA relaxation under constant forces in VASP, 2 runs (39 atoms): 316 to 581 s each on 32 vCPUs (AMD EPYC, Intel Xeon).", "LDA levels on a fine mesh in VASP (39 atoms): 597 s on 32 vCPUs (AMD EPYC).", "HSE06 single point in VASP (39 atoms): 2,425 s on 32 vCPUs (AMD EPYC).", "dielectric-dependent hybrid single point in VASP (39 atoms): 1,468 s on 32 vCPUs (AMD EPYC)."]}